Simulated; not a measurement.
{"formula": "CrBr3", "space_group": "R-3", "property": "relaxed structure and ground state", "method": {"name": "r²SCAN+D3", "program": "dft", "in_general": "The crystal is relaxed with density functional theory in a plane-wave PAW code, using r²SCAN+D3, with spin. That is r²SCAN, a meta-GGA functional, with the D3(BJ) correction for dispersion forces. DFT starts from a learned potential's guess (PET-MAD or PET-OMat) where that lies near the starting structure, and from the starting structure too where the guess goes far. A few collinear magnetic orders are tried wherever a moment survives, and the relaxation keeps the starting symmetry unless such an order lowers it. All this is at 0 K, for perfectly ordered crystals, without zero-point energy, spin–orbit coupling or a Hubbard U. D3 adds an attraction between pairs of atoms, whose strength goes by their elements and their numbers of neighbours. It is used with Becke–Johnson damping and without its three-body term. D4 has one, but its pair terms differ too, since they depend on charges and have other fitted numbers. In the binding between layers, chains or molecules, that difference outweighed the triples in about half of 38 crystals that we compared. For some elements the pairs' strength can change abruptly with the number of neighbours, which put steps of up to 75 meV per atom in the energies of their measured crystals as we scaled the cells. Such steps turned up with Cr, Mn, Fe, Co, Ni, Ge, Mo, Tc, Ru, Pd, In, Sn, W, Re, Tl and Pb, though seldom with some of them.", "caveats": ["It is sometimes given in P3, a subgroup of this structure's R-3."]}, "notes": ["The dispersion term of r²SCAN+D3 can change abruptly with an atom's number of neighbours. As we scaled measured crystals' cells, this put steps of up to 53 meV per atom in the energies of some with Cr. We didn't check this crystal or its elements' references for such a step. One could make its cell and energy wrong."], "caution": "Some of these results are doubtful; see the notes after them.", "values": {"volume_Å3_per_atom": 26.56, "density_g_per_cm3": 4.56, "formation_energy_eV_per_atom": -1.093, "band_gap_eV": 2.03, "least_direct_gap_eV": 2.08, "magnetic_order": "ferromagnetic", "net_spin_moment_μB_per_formula_unit": 3.0, "largest_atomic_spin_moment_μB": 2.85}, "structure": {"cell": {"a": 6.331, "c": 18.368}, "sites": [["Cr", "6c", 0, 0, 0.1664], ["Br", "18f", -0.0191, 0.3151, 0.0887]], "relaxed_in": "r²SCAN+D3", "starting_structure": "a measured one from the Crystallography Open Database", "before_relaxation": {"space_group": "R-3", "cell": {"a": 6.26, "c": 18.2}, "sites": [["Cr", "6c", 0, 0, 0.1667], ["Br", "18f", 0, 0.3333, 0.0887]]}}, "measured": ["Measured at an unlisted temperature: a = 6.260 Å and c = 18.200 Å (Kongelige Norske Videnskapers Selskab, Forhandlinger 5, 42, 1932; COD 1010151). Cells that old were often given in kX units, and so may be 0.2% too short. The relaxed volume is 3.2% larger. In the measured cell, the relaxed fractional coordinates put every atom within 0.12 Å of its measured place."], "notes_on_the_results": {"notes": ["Relaxed CrBr₃: space group R-3, 8 atoms in the primitive cell, 26.56 Å³ per atom, 4.56 g/cm³", "Neighbours: Cr has 6 Br (3 at 2.50 and 3 at 2.51 Å) [CrBr₆ octahedron, angles 86 to 93°]. Br has 2 Cr at 2.50 and 2.51 Å (94° apart). The shortest Cr–Cr distance is 3.65 Å.", "The strongest bonds, judged by their lengths, form layers, and the shortest contact between those is Br–Br at 3.85 Å.", "DFT ends in this structure both from the starting structure and from a learned potential's guess.", "Formation energy: −1.093 eV per atom, from antiferromagnetic bcc Cr (space group Im-3m) and solid Br₂ (space group Cmce).", "D3's coefficients for Cr aren't steady in this crystal. As its lengths go from 85% to 102%, their change moves D3's energy by 34 meV per atom, by the program s-dftd3. In our tests of HSE06+D3, crystals in which it moved by over 8 meV per atom typically came out 2% larger in volume than in r²SCAN+rVV10, and others 3% smaller. So this cell and its energy may be false.", "Magnetism: ferromagnetic, with a net moment of 3.00 μB per formula unit (μ₀M = 0.329 T). The moments within atomic spheres, whose radii are about 0.4 of each atom's shortest bond and so grow with it, are Cr 2.85, Br −0.04 μB.", "This is the lowest state found from ten collinear starts. On the structure relaxed from parallel spins, rougher runs with fewer k-points give the states these energies in meV per Cr, by the share of Cr–Cr pairs that are opposed: parallel, 0; none at 3.65 Å, all at 6.11 Å and all at 7.13 Å, +1.3; 1/3 at 3.65 Å, none at 6.11 Å and 4/9 at 7.13 Å, +7.1; 1/3 at 3.65 Å, none at 6.11 Å and 1/3 at 7.13 Å, +7.1; all at 3.65 Å, all at 6.11 Å and 1/3 at 7.13 Å, +16.6. With the full k-points, and relaxed only where that promised a gain, the best other state lies 1.2 meV per Cr higher. The list leaves out further states, from +7.2 up.", "Band gap (r²SCAN+D3): 2.03 eV, indirect, from the zone-boundary point k = (0.5, 0, 0.5) to a point near k = (0.2, 0.28, 1.07). Both edges belong to the majority spin. The least direct gap within one spin is 2.08 eV, at a point near k = (0.31, 0.17, 0.97). Here k is in the reciprocal axes of the conventional cell."], "on_the_method": {"caveats": ["D3's coefficients for Cr aren't steady in this crystal. As its lengths go from 85% to 102%, their change moves D3's energy by 34 meV per atom, by the program s-dftd3. In our tests of HSE06+D3, crystals in which it moved by over 8 meV per atom typically came out 2% larger in volume than in r²SCAN+rVV10, and others 3% smaller. So this cell and its energy may be false.", "D3's coefficients change steeply with this crystal's size, which may have given it a false cell, energy, modulus or magnetic order."]}}, "run_times": {"this_calculation": ["r²SCAN+D3 single point, 11 runs: from 4 s (8 atoms, 32 k-points, light settings) to 11 s (16 atoms, 16 k-points, spin-polarised, light settings) on 4 vCPUs (AMD EPYC), summing to 64 s.", "r²SCAN+D3 single point (32 atoms, 8 k-points, spin-polarised, light settings): 5 s on 16 vCPUs (AMD EPYC).", "r²SCAN+D3 relaxation, 4 runs (spin-polarised): from 4 s (8 atoms, 4×4×4 k-mesh, 2 steps) to 6 s (16 atoms, 100 k-points, 2 steps) on 16 vCPUs (AMD EPYC), summing to 20 s.", "r²SCAN+D3 relaxation (8 atoms, 50 k-points, spin-polarised, 5 steps): 11 s on 4 vCPUs (AMD EPYC).", "r²SCAN+D3 single point with band energies, 3 runs (8 atoms, 200 k-points, spin-polarised): from 5 s (bands at 30 k-points) to 27 s (bands at 69 k-points) on 16 vCPUs (AMD EPYC), summing to 52 s.", "s-dftd3, D3 dispersion energies at several volumes (8 atoms): 1 s on 4 vCPUs (Intel Xeon).", "Together these used 26 vCPU-minutes."]}}